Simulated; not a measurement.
{"formula": "C10H8N2O7P2Sn3", "space_group": "P-1", "property": "Bader charges", "method": {"name": "r²SCAN+rVV10, with Bader's analysis of the density", "program": "our DFT code", "known_error": "In our tests on over 100 crystals, our DFT code's and VASP's mean charges of an element differed by 0.01 e in the median, and by about 0.3 e at most, in perchlorates, where our DFT code's match a calculation with all the electrons."}, "notes": ["Sites are numbered by element in the order of the structure's list, and are given only where an element's atoms differ by 0.05 e or more.", "A Bader charge is not an oxidation state: in a salt it's usually smaller, and in an alloy it also counts how the atoms share the space.", "Our own script averages the atoms' charges, and gives any maximum of the density on a bond between two like atoms of a non-metal or metalloid to those atoms.", "The values leave out spin–orbit coupling.", "The remaining notes are on the crystal's structure and ground state.", "The gap in r²SCAN+rVV10 is typically 20 to 30% too narrow, by our tests."], "structure": {"cell": {"a": 6.977, "b": 9.885, "c": 12.613, "alpha": 104.8, "beta": 90.34, "gamma": 110.47}, "sites": [["N", "2i", 0.0273, 0.2929, 0.3637], ["N", "2i", 0.2233, 0.2874, 0.9054], ["H", "2i", 0.0587, 0.3964, 0.6466], ["H", "2i", 0.1318, 0.2989, 0.0616], ["H", "2i", 0.2036, 0.5738, 0.1115], ["H", "2i", 0.2373, 0.6715, 0.6691], ["H", "2i", 0.3056, 0.2761, 0.3979], ["H", "2i", 0.3249, 0.2977, 0.7532], ["H", "2i", 0.402, 0.5719, 0.7896], ["H", "2i", 0.5102, 0.5469, 0.4154], ["Sn", "2i", 0.1427, 0.9768, 0.6109], ["Sn", "2i", 0.1482, 0.0121, 0.8904], ["Sn", "2i", 0.3984, 0.0149, 0.2445], ["C", "2i", 0.028, 0.5345, 0.3629], ["C", "2i", 0.0718, 0.6178, 0.6493], ["C", "2i", 0.1912, 0.3633, 1.0032], ["C", "2i", 0.2315, 0.3524, 0.3866], ["C", "2i", 0.2313, 0.5163, 0.031], ["C", "2i", 0.2412, 0.5974, 0.3879], ["C", "2i", 0.2961, 0.3622, 0.8308], ["C", "2i", 0.3076, 0.5952, 0.954], ["C", "2i", 0.3444, 0.5027, 0.3975], ["C", "2i", 0.3395, 0.5151, 0.8517], ["P", "2i", 0.3645, 0.7953, 0.9855], ["P", "2i", 0.3777, 0.7979, 0.4175], ["O", "2i", 0.2506, 0.8183, 0.8925], ["O", "2i", 0.2828, 0.8484, 0.3328], ["O", "2i", 0.2886, 0.8368, 0.0983], ["O", "2i", 0.3234, 0.0212, 0.7571], ["O", "2i", 0.334, 0.8622, 0.5355], ["O", "2i", 0.4022, 0.1285, 0.014], ["O", "2i", 0.3951, 0.1778, 0.5856]], "relaxed_in": "r²SCAN+rVV10", "starting_structure": "a measured one from the Crystallography Open Database"}, "values": {"mean_charges_e": {"N": -1.34, "H": 0.08, "Sn": 1.43, "C": 0.08, "P": 3.7, "O": -1.5}, "charges_of_unlike_sites_e": {"C1": -0.02, "C2": 0.56, "C3": 0.55, "C4": 0.53, "C5": -0.01, "C6": -0.63, "C7": 0.53, "C8": -0.63, "C9": -0.03, "C10": -0.02, "O1": -1.53, "O2": -1.53, "O3": -1.53, "O4": -1.31, "O5": -1.52, "O6": -1.53, "O7": -1.54}, "mean_basin_volumes_Å3": {"N": 14.1, "H": 6.8, "Sn": 25.4, "C": 10.9, "P": 3.3, "O": 16.2}}, "ground_state": {"method": "r²SCAN+rVV10", "program": "our DFT code", "energy_above_hull_meV_per_atom": 174, "magnetic_order": "none"}, "run_times": {"this_property": ["Our DFT code, r²SCAN+rVV10 single point with Bader charges (64 atoms, 64 k-points): 72 s on 16 vCPUs (AMD EPYC)."]}}